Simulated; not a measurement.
{"material": "Nb₃Pt on Si(111)", "family": "metallic compounds on silicon and germanium", "design": {"semiconductor": "Si", "face": "(111)", "contact": "Nb3Pt"}, "name": "Nb₃Pt on Si(111)", "semiconductor": "Si", "semiconductor_face": "(111)", "contact": "Nb3Pt", "contact_structure": "relaxed from COD 1538015", "contact_space_group": "Pm-3n", "spin": "none, so any magnetic order is left out", "terminating_element": null, "segregated_element": null, "method": "Periodic cells of alternating semiconductor and contact, each with two interfaces and its own orientation of the contact, which takes the strain. The learned potential PET-MAD chose each cell's endings and arrangement. Our DFT code then relaxed all but the semiconductor's middle in r²SCAN (PAW, 480 eV). A barrier joins r²SCAN's Fermi level to the bulk's HSE06 band edges through the electrostatic potential in that middle, with spin–orbit coupling in the valence edge. It and the interface energy are means of the cell's two interfaces. The interface energy is against the bulk semiconductor and the strained contact, whose strain energy is the learned potential's, at the chemical potentials given, which are in the middle of any range that is left free, and against the pure element for any added atoms. That with no reservoir has each cell at the potentials that favour it least, of those that the two crystals allow. A relaxation has settled once its forces are under 0.12 eV/Å and the next step promises under 0.03 eV, or once they are under 0.35 eV/Å and two steps have gained under 0.03 eV.", "check_against_measurements": {"summary": "This method failed its comparison with measurements on such contacts. Against published barriers of 12 compound contacts on Si and Ge, half of them sputtered nitrides and most with one reading, it was 0.30 eV off (root mean square). The difference between two contacts was 0.36 eV off, which is worse than the 0.26 eV of predicting none, and had the right sign in only 7 of 18 pairs that differ by 0.2 eV or more. Three of the nitrides, including the worst miss, had an amorphous layer at the interface, which the calculation lacks, but it fails without them too. SiGe and interface energies are unchecked. So these values are this method's, and aren't known to be a real contact's.", "properties": {}}, "notes": ["every interface is clean and at 0 K; the search lets the outer 3 to 4 Å of each crystal mix, which for a reactive metal can take up most or all of the contact, as that may be only 11 Å thick", "the search is short and can miss the lowest arrangement, and the barriers have no image lowering or band bending", "the k-mesh is shifted to leave out the zone's centre, so states at a band's very edge aren't sampled; a negative barrier means that the Fermi level lies in the band, and its size is rough", "VASP supplied the band edges' small steps from the k-mesh to the true extrema, and the spin–orbit shift"], "caution": "Some of these results are doubtful; see the notes after them.", "electron_barrier_eV": 0.5, "hole_barrier_eV": 0.62, "hse06_band_gap_eV": 1.12, "interface_energy_J_per_m2": 0.13, "interface_energy_with_no_reservoir_J_per_m2": 0.65, "values_are": "means over the cells", "cells_without_a_result": 0, "barrier_standard_error_eV": 0.1, "barrier_standard_error_is": "from the 0.14 eV by which such a contact's cells usually scatter", "chemical_potentials_against_the_elements_eV": {"Si": 0.0, "Nb": -0.3, "Pt": -0.91}, "cells": [{"contact_face": "(111)", "contact_strains_percent": [5.2, 5.2], "area_angstrom2": 51.3, "formula": "Nb25Pt12Si63", "electron_barrier_eV": 0.5, "hole_barrier_eV": 0.62, "interface_energy_J_per_m2": 0.04, "rough_electron_barriers_at_the_semiconductors_upper_and_lower_faces_from_the_field_in_its_middle_eV": [0.67, 0.33], "depth_of_the_deepest_atom_whose_bonding_differs_from_the_bulks_angstrom": 3.9, "k_mesh": [4, 4, 1], "largest_force_eV_per_angstrom": 0.1, "relaxation_settled": true, "thickest_mixed_layer_angstrom": 2.2, "contact_atoms": 37, "contact_atoms_over_3.6_angstrom_from_the_semiconductors": 17, "structure_from_the_learned_potential": {"lattice_angstrom": [[7.693, 0.0, 0.0], [-3.846, 6.662, 0.0], [2.596, -1.912, 36.449]], "species": ["Pt", "Nb", "Nb", "Nb", "Pt", "Nb", "Nb", "Nb", "Pt", "Si", "Si", "Si", "Si", "Si", "Si", "Pt", "Si", "Nb", "Si", "Si", "Si", "Si", "Si", "Si", "Si", "Si", "Si", "Si", "Si", "Si", "Si", "Si", "Si", "Si", "Si", "Si", "Si", "Si", "Si", "Si", "Si", "Si", "Si", "Si", "Si", "Si", "Si", "Si", "Si", "Si", "Si", "Si", "Si", "Si", "Si", "Si", "Si", "Si", "Si", "Si", "Si", "Si", "Si", "Si", "Si", "Si", "Si", "Si", "Si", "Si", "Pt", "Si", "Pt", "Si", "Si", "Si", "Pt", "Nb", "Nb", "Nb", "Pt", "Nb", "Nb", "Nb", "Pt", "Nb", "Nb", "Nb", "Pt", "Nb", "Nb", "Nb", "Pt", "Nb", "Nb", "Nb", "Pt", "Nb", "Nb", "Nb"], "cartesian_positions_angstrom": [[3.508, 5.786, -15.145], [1.654, 3.678, -14.476], [-1.289, 5.229, -14.456], [6.443, 1.922, -14.364], [3.641, 1.344, -13.902], [0.852, 0.598, -13.095], [4.259, 4.075, -12.82], [1.756, 6.068, -12.765], [-0.27, 3.618, -12.389], [2.115, 2.668, -12.172], [-1.512, 5.632, -11.808], [4.292, 1.546, -11.594], [-0.859, 1.445, -11.44], [3.83, 5.888, -10.839], [5.626, 3.319, -10.621], [1.998, 4.329, -10.521], [0.359, 6.115, -10.431], [1.934, 1.025, -10.143], [-3.813, 6.608, -8.355], [1.9, 3.421, -8.328], [5.735, 3.332, -8.269], [3.858, -0.014, -8.171], [5.82, 1.103, -7.504], [1.904, 1.169, -7.475], [3.84, 4.426, -7.44], [-0.038, 4.409, -7.431], [1.923, 1.11, -5.104], [0.0, 4.442, -5.104], [5.77, 1.11, -5.104], [3.846, 4.442, -5.104], [3.846, 2.221, -4.318], [1.923, 5.552, -4.318], [0.0, 2.221, -4.318], [-1.923, 5.552, -4.318], [3.846, 2.221, -1.963], [1.923, 5.552, -1.963], [0.0, 2.221, -1.963], [-1.923, 5.552, -1.963], [-1.923, 3.331, -1.178], [-3.846, 6.662, -1.178], [1.923, 3.331, -1.178], [0.0, 6.662, -1.178], [-1.923, 3.331, 1.178], [-3.846, 6.662, 1.178], [1.923, 3.331, 1.178], [0.0, 6.662, 1.178], [0.0, 4.442, 1.963], [1.923, 1.11, 1.963], [3.846, 4.442, 1.963], [5.77, 1.11, 1.963], [0.0, 4.442, 4.318], [1.923, 1.11, 4.318], [3.846, 4.442, 4.318], [5.77, 1.11, 4.318], [1.923, 5.552, 5.104], [3.846, 2.221, 5.104], [-1.923, 5.552, 5.104], [0.0, 2.221, 5.104], [2.001, 5.594, 7.445], [-0.035, 2.258, 7.46], [3.818, 2.184, 7.446], [-1.937, 5.46, 7.518], [0.008, 6.603, 8.155], [1.922, 3.377, 8.177], [0.076, 0.058, 8.288], [5.682, 3.241, 8.433], [4.304, 0.29, 10.41], [1.66, 3.721, 10.49], [-0.56, 2.914, 10.678], [0.214, 0.558, 10.651], [4.759, 2.62, 10.689], [2.382, 1.608, 11.404], [2.241, 5.754, 11.658], [-0.147, 5.738, 12.386], [3.876, 4.136, 12.41], [6.754, 1.356, 12.703], [-1.432, 3.808, 12.814], [-2.679, 6.65, 13.32], [1.473, 3.38, 13.383], [4.187, 1.522, 13.408], [2.301, 6.106, 14.449], [-0.637, 5.572, 14.941], [4.218, 3.821, 14.974], [-0.471, 2.271, 15.048], [2.298, 1.634, 15.54], [5.17, 1.141, 16.358], [-3.414, 6.118, 16.333], [1.339, 4.412, 16.343], [-1.556, 3.908, 17.084], [-0.586, 6.663, 17.751], [0.384, 1.662, 17.777], [3.255, 3.305, 17.76], [2.328, 6.088, 18.46], [-2.489, 5.572, 19.232], [0.38, 3.892, 19.212], [5.2, 2.202, 19.161], [2.3, 1.65, 19.923], [3.284, 4.437, 20.608], [0.367, 6.127, 20.592], [-0.553, 1.176, 20.638]]}, "structure_relaxed_in_r2scan": {"lattice_angstrom": [[7.693, 0.0, 0.0], [-3.846, 6.662, 0.0], [2.569, -1.976, 36.457]], "species": ["Pt", "Nb", "Nb", "Nb", "Pt", "Nb", "Nb", "Nb", "Pt", "Si", "Si", "Si", "Si", "Si", "Si", "Pt", "Si", "Nb", "Si", "Si", "Si", "Si", "Si", "Si", "Si", "Si", "Si", "Si", "Si", "Si", "Si", "Si", "Si", "Si", "Si", "Si", "Si", "Si", "Si", "Si", "Si", "Si", "Si", "Si", "Si", "Si", "Si", "Si", "Si", "Si", "Si", "Si", "Si", "Si", "Si", "Si", "Si", "Si", "Si", "Si", "Si", "Si", "Si", "Si", "Si", "Si", "Si", "Si", "Si", "Si", "Pt", "Si", "Pt", "Si", "Si", "Si", "Pt", "Nb", "Nb", "Nb", "Pt", "Nb", "Nb", "Nb", "Pt", "Nb", "Nb", "Nb", "Pt", "Nb", "Nb", "Nb", "Pt", "Nb", "Nb", "Nb", "Pt", "Nb", "Nb", "Nb"], "cartesian_positions_angstrom": [[3.547, 5.814, -15.166], [1.676, 3.68, -14.486], [-1.239, 5.29, -14.413], [6.48, 1.914, -14.344], [3.611, 1.39, -13.949], [0.879, 0.58, -13.022], [4.211, 4.1, -12.788], [1.772, 6.123, -12.785], [-0.242, 3.641, -12.321], [2.127, 2.651, -12.126], [-1.559, 5.568, -11.74], [4.28, 1.537, -11.646], [-0.875, 1.44, -11.438], [3.835, 5.9, -10.79], [5.606, 3.286, -10.617], [2.007, 4.381, -10.525], [0.357, 6.103, -10.462], [2.011, 0.97, -10.162], [-3.8, 6.622, -8.362], [1.919, 3.424, -8.347], [5.745, 3.353, -8.263], [3.848, 0.008, -8.164], [5.822, 1.118, -7.505], [1.906, 1.206, -7.46], [3.834, 4.437, -7.442], [-0.013, 4.424, -7.437], [1.923, 1.11, -5.104], [0.0, 4.442, -5.104], [5.77, 1.11, -5.104], [3.846, 4.442, -5.104], [3.846, 2.221, -4.318], [1.923, 5.552, -4.318], [0.0, 2.221, -4.318], [-1.923, 5.552, -4.318], [3.846, 2.221, -1.963], [1.923, 5.552, -1.963], [0.0, 2.221, -1.963], [-1.923, 5.552, -1.963], [-1.923, 3.331, -1.178], [-3.846, 6.662, -1.178], [1.923, 3.331, -1.178], [0.0, 6.662, -1.178], [-1.923, 3.331, 1.178], [-3.846, 6.662, 1.178], [1.923, 3.331, 1.178], [0.0, 6.662, 1.178], [0.0, 4.442, 1.963], [1.923, 1.11, 1.963], [3.846, 4.442, 1.963], [5.77, 1.11, 1.963], [0.0, 4.442, 4.318], [1.923, 1.11, 4.318], [3.846, 4.442, 4.318], [5.77, 1.11, 4.318], [1.923, 5.552, 5.104], [3.846, 2.221, 5.104], [-1.923, 5.552, 5.104], [0.0, 2.221, 5.104], [1.969, 5.604, 7.466], [-0.017, 2.278, 7.457], [3.85, 2.217, 7.433], [-1.909, 5.525, 7.506], [0.016, 6.669, 8.239], [1.946, 3.372, 8.209], [0.053, 0.065, 8.252], [5.713, 3.311, 8.336], [4.29, 0.558, 10.491], [1.743, 3.668, 10.542], [-0.496, 2.874, 10.732], [0.101, 0.484, 10.602], [4.883, 2.893, 10.56], [2.202, 1.397, 11.381], [2.152, 5.798, 11.688], [-0.167, 5.72, 12.427], [3.878, 4.17, 12.389], [6.784, 1.336, 12.78], [-1.388, 3.759, 12.855], [-2.728, 6.549, 13.357], [1.565, 3.172, 13.354], [4.17, 1.551, 13.274], [2.211, 6.063, 14.472], [-0.624, 5.571, 14.972], [4.214, 3.78, 14.968], [-0.461, 2.31, 15.116], [2.295, 1.575, 15.598], [5.165, 1.102, 16.36], [-3.442, 6.08, 16.317], [1.285, 4.383, 16.397], [-1.61, 3.904, 17.131], [-0.55, 6.611, 17.798], [0.378, 1.603, 17.763], [3.25, 3.282, 17.745], [2.359, 6.043, 18.494], [-2.512, 5.539, 19.263], [0.383, 3.842, 19.236], [5.195, 2.127, 19.182], [2.262, 1.632, 19.932], [3.282, 4.385, 20.632], [0.336, 6.098, 20.583], [-0.536, 1.165, 20.657]]}}, {"contact_face": "(111)", "contact_strains_percent": [5.2, 5.2], "area_angstrom2": 51.3, "formula": "Nb28Pt13Si63", "electron_barrier_eV": 0.49, "hole_barrier_eV": 0.62, "interface_energy_J_per_m2": 0.22, "k_mesh": [4, 4, 1], "largest_force_eV_per_angstrom": 0.049, "relaxation_settled": true, "thickest_mixed_layer_angstrom": 2.1, "contact_atoms": 41, "contact_atoms_over_3.6_angstrom_from_the_semiconductors": 21, "structure_from_the_learned_potential": {"lattice_angstrom": [[7.693, 0.0, 0.0], [-3.846, 6.662, 0.0], [1.6, -0.649, 37.819]], "species": ["Pt", "Nb", "Nb", "Nb", "Pt", "Nb", "Nb", "Nb", "Pt", "Si", "Si", "Si", "Si", "Si", "Pt", "Si", "Si", "Nb", "Si", "Si", "Si", "Si", "Si", "Si", "Si", "Si", "Si", "Si", "Si", "Si", "Si", "Si", "Si", "Si", "Si", "Si", "Si", "Si", "Si", "Si", "Si", "Si", "Si", "Si", "Si", "Si", "Si", "Si", "Si", "Si", "Si", "Si", "Si", "Si", "Si", "Si", "Si", "Si", "Si", "Si", "Si", "Si", "Si", "Si", "Si", "Si", "Pt", "Si", "Pt", "Si", "Si", "Si", "Si", "Si", "Si", "Pt", "Si", "Nb", "Nb", "Nb", "Pt", "Nb", "Nb", "Nb", "Pt", "Nb", "Nb", "Nb", "Pt", "Nb", "Nb", "Nb", "Pt", "Nb", "Nb", "Nb", "Pt", "Nb", "Nb", "Nb", "Pt", "Nb", "Nb", "Nb"], "cartesian_positions_angstrom": [[3.679, 4.751, -15.247], [2.748, 1.965, -14.67], [-1.272, 5.254, -14.631], [5.558, 0.334, -14.529], [-0.139, 2.475, -13.969], [1.781, 4.587, -13.246], [4.777, 3.07, -12.904], [-3.34, 6.364, -12.832], [3.44, 0.192, -12.47], [1.968, 2.054, -12.248], [-0.693, 4.399, -12.247], [5.855, 0.697, -11.91], [3.344, 4.465, -11.178], [0.271, 1.142, -10.596], [1.123, 3.584, -10.597], [-1.572, 2.854, -10.583], [0.602, 5.987, -10.442], [-2.251, 5.534, -10.334], [0.055, 0.06, -8.341], [1.825, 3.345, -8.318], [5.729, 3.356, -8.268], [-0.006, 6.595, -8.231], [3.766, 4.459, -7.535], [5.767, 1.102, -7.497], [1.942, 1.149, -7.461], [-0.032, 4.403, -7.393], [1.923, 1.11, -5.104], [0.0, 4.442, -5.104], [5.77, 1.11, -5.104], [3.846, 4.442, -5.104], [3.846, 2.221, -4.318], [1.923, 5.552, -4.318], [0.0, 2.221, -4.318], [-1.923, 5.552, -4.318], [3.846, 2.221, -1.963], [1.923, 5.552, -1.963], [0.0, 2.221, -1.963], [-1.923, 5.552, -1.963], [-1.923, 3.331, -1.178], [-3.846, 6.662, -1.178], [1.923, 3.331, -1.178], [0.0, 6.662, -1.178], [-1.923, 3.331, 1.178], [-3.846, 6.662, 1.178], [1.923, 3.331, 1.178], [0.0, 6.662, 1.178], [0.0, 4.442, 1.963], [1.923, 1.11, 1.963], [3.846, 4.442, 1.963], [5.77, 1.11, 1.963], [0.0, 4.442, 4.318], [1.923, 1.11, 4.318], [3.846, 4.442, 4.318], [5.77, 1.11, 4.318], [1.923, 5.552, 5.104], [3.846, 2.221, 5.104], [-1.923, 5.552, 5.104], [0.0, 2.221, 5.104], [-0.02, 2.181, 7.427], [1.907, 5.6, 7.462], [3.862, 2.238, 7.493], [-1.926, 5.543, 7.502], [1.876, 3.362, 8.103], [-1.877, 3.31, 8.292], [3.833, 0.012, 8.322], [3.81, 6.66, 8.358], [-2.728, 5.924, 10.471], [1.593, 3.486, 10.398], [-1.524, 3.148, 10.647], [6.808, 0.8, 10.713], [-0.296, 6.507, 10.711], [3.875, 3.826, 10.837], [1.433, 1.463, 11.395], [0.047, 4.385, 12.09], [4.714, 2.222, 12.457], [1.501, 6.5, 12.461], [3.852, 5.579, 12.568], [2.438, 3.409, 13.099], [-1.406, 6.622, 13.2], [-0.431, 1.963, 13.259], [5.206, 4.065, 14.233], [0.458, 4.657, 14.684], [4.274, 1.274, 14.8], [3.316, 6.369, 14.877], [1.455, 1.845, 15.395], [3.27, 4.051, 16.152], [-1.458, 5.784, 16.156], [6.247, 2.414, 16.177], [1.389, 6.28, 16.91], [0.454, 0.186, 17.6], [3.351, 1.862, 17.606], [0.488, 3.518, 17.55], [5.28, 4.089, 18.278], [-0.512, 6.303, 19.022], [6.222, 1.287, 19.006], [2.397, 4.607, 18.991], [1.402, 1.837, 19.722], [4.292, 2.416, 20.42], [-0.497, 4.064, 20.392], [4.286, 5.734, 20.472], [1.416, 6.281, 21.12], [-0.542, 1.89, 21.898], [2.37, 3.548, 21.828], [2.338, 0.178, 21.852]]}, "structure_relaxed_in_r2scan": {"lattice_angstrom": [[7.693, 0.0, 0.0], [-3.846, 6.662, 0.0], [1.565, -0.658, 37.863]], "species": ["Pt", "Nb", "Nb", "Nb", "Pt", "Nb", "Nb", "Nb", "Pt", "Si", "Si", "Si", "Si", "Si", "Pt", "Si", "Si", "Nb", "Si", "Si", "Si", "Si", "Si", "Si", "Si", "Si", "Si", "Si", "Si", "Si", "Si", "Si", "Si", "Si", "Si", "Si", "Si", "Si", "Si", "Si", "Si", "Si", "Si", "Si", "Si", "Si", "Si", "Si", "Si", "Si", "Si", "Si", "Si", "Si", "Si", "Si", "Si", "Si", "Si", "Si", "Si", "Si", "Si", "Si", "Si", "Si", "Pt", "Si", "Pt", "Si", "Si", "Si", "Si", "Si", "Si", "Pt", "Si", "Nb", "Nb", "Nb", "Pt", "Nb", "Nb", "Nb", "Pt", "Nb", "Nb", "Nb", "Pt", "Nb", "Nb", "Nb", "Pt", "Nb", "Nb", "Nb", "Pt", "Nb", "Nb", "Nb", "Pt", "Nb", "Nb", "Nb"], "cartesian_positions_angstrom": [[3.651, 4.803, -15.288], [2.757, 1.999, -14.704], [-1.266, 5.299, -14.665], [5.605, 0.396, -14.497], [-0.125, 2.522, -14.08], [1.779, 4.643, -13.269], [4.798, 3.124, -12.934], [-3.388, 6.371, -12.824], [3.431, 0.216, -12.501], [1.908, 2.068, -12.305], [-0.702, 4.434, -12.264], [5.84, 0.776, -11.859], [3.344, 4.435, -11.162], [0.328, 1.162, -10.63], [1.115, 3.584, -10.604], [-1.555, 2.882, -10.576], [0.614, 6.019, -10.454], [-2.226, 5.521, -10.305], [0.037, 0.033, -8.347], [1.847, 3.333, -8.331], [5.748, 3.324, -8.248], [-0.016, 6.595, -8.229], [3.773, 4.449, -7.533], [5.766, 1.076, -7.484], [1.92, 1.136, -7.47], [-0.017, 4.4, -7.403], [1.923, 1.11, -5.104], [0.0, 4.442, -5.104], [5.77, 1.11, -5.104], [3.846, 4.442, -5.104], [3.846, 2.221, -4.318], [1.923, 5.552, -4.318], [0.0, 2.221, -4.318], [-1.923, 5.552, -4.318], [3.846, 2.221, -1.963], [1.923, 5.552, -1.963], [0.0, 2.221, -1.963], [-1.923, 5.552, -1.963], [-1.923, 3.331, -1.178], [-3.846, 6.662, -1.178], [1.923, 3.331, -1.178], [0.0, 6.662, -1.178], [-1.923, 3.331, 1.178], [-3.846, 6.662, 1.178], [1.923, 3.331, 1.178], [0.0, 6.662, 1.178], [0.0, 4.442, 1.963], [1.923, 1.11, 1.963], [3.846, 4.442, 1.963], [5.77, 1.11, 1.963], [0.0, 4.442, 4.318], [1.923, 1.11, 4.318], [3.846, 4.442, 4.318], [5.77, 1.11, 4.318], [1.923, 5.552, 5.104], [3.846, 2.221, 5.104], [-1.923, 5.552, 5.104], [0.0, 2.221, 5.104], [0.0, 2.187, 7.416], [1.922, 5.597, 7.466], [3.89, 2.233, 7.497], [-1.938, 5.551, 7.497], [1.9, 3.354, 8.121], [-1.851, 3.324, 8.267], [3.832, -0.004, 8.311], [3.796, 6.692, 8.383], [-2.678, 5.927, 10.448], [1.604, 3.455, 10.431], [-1.48, 3.22, 10.62], [6.794, 0.897, 10.683], [-0.261, 6.421, 10.682], [3.887, 3.846, 10.876], [1.417, 1.436, 11.454], [0.086, 4.394, 12.125], [4.808, 2.327, 12.496], [1.495, 6.58, 12.396], [3.839, 5.608, 12.546], [2.446, 3.384, 13.074], [-1.403, 6.592, 13.236], [-0.393, 1.959, 13.311], [5.158, 4.088, 14.32], [0.454, 4.634, 14.688], [4.252, 1.277, 14.775], [3.286, 6.33, 14.866], [1.439, 1.804, 15.446], [3.212, 4.026, 16.192], [-1.473, 5.756, 16.189], [6.246, 2.389, 16.186], [1.359, 6.285, 16.934], [0.426, 0.151, 17.597], [3.35, 1.835, 17.616], [0.471, 3.522, 17.574], [5.243, 4.085, 18.304], [-0.513, 6.309, 19.072], [6.216, 1.32, 19.014], [2.381, 4.618, 18.999], [1.374, 1.84, 19.727], [4.256, 2.397, 20.456], [-0.528, 4.068, 20.412], [4.249, 5.744, 20.501], [1.448, 6.275, 21.129], [-0.62, 1.899, 21.867], [2.336, 3.574, 21.837], [2.338, 0.16, 21.858]]}}], "notes_on_the_results": {"notes": ["in all of its cells the two crystals have mixed, so the interface isn't abrupt: the barrier there is that of the mixed layer found, and not of the contact's own crystal and face, and the interface energy includes the heat of that reaction, as far as this thin cell and short search let it go", "the search could add or remove atoms at the chemical potentials given, as if from a reservoir, and the interface energy includes what that gained; had the two crystals been their only source, with pure elements left over, the same cells would give 0.65 J/m², or less if those elements reacted in turn"]}, "run_times": ["structure search with the learned potential PET-MAD, 2 runs (100 to 104 atoms): 713 to 808 s each on 16 vCPUs (AMD EPYC).", "r²SCAN relaxation in our DFT code, 2 runs (100 to 104 atoms): 63 to 69 s each on 16 vCPUs (AMD EPYC).", "r²SCAN single point in our DFT code (100 atoms): 213 s on 16 vCPUs (AMD EPYC).", "r²SCAN single point in our DFT code (104 atoms): 84 s on 16 vCPUs (AMD EPYC)."]}